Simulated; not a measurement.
{"material": "amorphous Al₄₉B₃₉Si₁₂ oxynitride with 35% N", "family": "silicate glasses and oxynitrides", "design": {"base": "Al", "second": "B", "second_percent": 39, "third": "Si", "third_percent": 12, "fourth": null, "fourth_percent": 0, "nitrogen": 35}, "nominal_atomic_percent": {"Al": 21.05, "B": 16.76, "N": 19.96, "O": 37.07, "Si": 5.16}, "method": "One cell of this glass, which learned potentials quenched from the melt and DFT then relaxed. One cell's values scatter about the glass's. Springs kept the hot anions from pairing. So fast a quench leaves more disorder than a real glass has, and the composition may really crystallise or unmix. VASP then calculated the cells in r²SCAN+rVV10 at one k-point, without spin. A cell counts as relaxed if no force is over 0.15 eV/Å. A learned potential proposes how the ions follow a strain or a field, and directions in which it slides are pinned. That can leave one cell's modulus a fifth too high. The moduli are Voigt's averages, an upper bound. Neighbours are counted within 1.32 times the cation's usual distance to its three nearest anions, and their means are over the cations. The mean bond length averages each kind of bond's median. The formation energy is from the elements' crystals and molecules, whose runs had their own cutoff and k-meshes, with no correction. The electrons' responses are plain r²SCAN's. The spectrum is of independent electrons on a finer mesh, with the empty bands raised by HSE06's shift. Tauc's line is fitted where α is 30,000 to 200,000 per cm, and no gap is given where it ends well below the cells' lowest transitions. The index is at 633 nm, from ε∞ in a finite field, with that spectrum's dispersion.", "check_against_measurements": {"summary": "Against measurements on dense films and bulk glasses of oxides and oxynitrides, this method's mean error, and its root-mean-square error in a change, were: density 1% low and 5% (45 cases); Young's modulus 18% low and 21% (29 cases); index 1% high and 3% (34 cases); dielectric constant κ 3% low and 37% (76 cases); Tauc gap 13% low and 23% (31 cases, and 1 with no value). Over amorphous materials of all sorts, they were 1% high and 2% for 50 bond lengths, and 1% high and 13% for 53 coordination numbers. No formation energy or thermal conductivity was compared.", "properties": {"density": {"bar": "met", "least_change_taken_as_resolved": "12%"}, "Young's modulus": {"bar": "missed, with an error in a change of 21% (23% among films), against a bar of 11% and 64% for predicting no change", "least_change_taken_as_resolved": "26%"}, "refractive index": {"bar": "missed, with an error in a change of 4.1% among films, against a bar of 3.5% and 19% for predicting no change", "least_change_taken_as_resolved": "7%"}, "dielectric constant κ": {"bar": "missed, with an error in a change of 37% (45% among films), against a bar of 15% and 90% for predicting no change", "least_change_taken_as_resolved": "57%"}, "Tauc gap": {"bar": "missed, with an error in a change of 23%, against a bar of 9% and 39% for predicting no change", "least_change_taken_as_resolved": "26%"}, "mean bond length": {"bar": "missed, with an error in a change of 2.7% among films, against a bar of 2% and 22% for predicting no change", "least_change_taken_as_resolved": "4%"}, "mean coordination number": {"bar": "missed, with an error in a change of 13% (15% among films), against a bar of 10% and 69% for predicting no change", "least_change_taken_as_resolved": "17%"}}}, "atoms_in_the_cell": {"Al": 21, "B": 17, "N": 20, "O": 37, "Si": 5}, "density_g_per_cm3": 2.746, "youngs_modulus_gpa": 144.144, "mean_coordination": 3.86, "mean_bond_length_angstrom": 1.7, "formation_energy_ev_per_atom": -2.253, "static_dielectric_constant": 7.739, "refractive_index": 1.753, "tauc_gap_ev": 5.468, "bulk_modulus_gpa": 98.367, "shear_modulus_gpa": 57.393, "electronic_dielectric_constant": 3.012, "hse06_gap_between_levels_at_gamma_ev": 4.828, "failures": [], "structure_from_the_learned_potential": {"cubic_cell_side_angstrom": 10.26, "positions_angstrom": {"Al": [[10.055, 4.91, 6.141], [3.269, 4.084, 10.023], [9.1, 6.561, 2.634], [2.405, 0.356, 3.287], [3.04, 7.685, 1.934], [6.153, 8.4, 5.307], [6.172, 4.799, 2.339], [1.722, 5.057, 2.128], [9.055, 4.875, 0.566], [2.127, 1.522, 8.267], [7.155, 3.588, 6.608], [8.839, 7.822, 6.916], [1.216, 7.157, 7.024], [0.714, 10.217, 6.095], [5.901, 2.18, 3.98], [3.454, 8.004, 5.233], [7.825, 0.917, 6.641], [8.97, 1.725, 4.405], [0.94, 8.645, 9.665], [6.315, 7.794, 2.29], [3.376, 1.988, 5.8]], "B": [[7.104, 2.306, 9.071], [3.763, 4.016, 3.754], [4.829, 7.605, 0.017], [6.984, 3.024, 1.173], [5.246, 5.702, 5.851], [8.773, 8.162, 0.596], [1.111, 7.396, 3.889], [10.038, 9.366, 3.633], [3.708, 8.227, 8.187], [2.102, 10.161, 0.579], [8.27, 9.692, 2.332], [2.532, 6.418, 9.508], [4.723, 9.708, 3.5], [9.766, 4.323, 3.53], [1.493, 2.976, 3.991], [2.44, 2.199, 0.778], [6.807, 7.337, 8.868]], "N": [[8.111, 1.596, 8.303], [3.425, 9.031, 3.378], [4.996, 6.995, 5.338], [3.704, 7.436, 9.357], [10.097, 7.95, 3.429], [2.32, 4.074, 3.649], [6.576, 5.08, 5.71], [10.028, 4.933, 2.206], [7.293, 2.126, 5.287], [2.256, 0.973, 1.492], [6.484, 3.408, 8.393], [7.254, 4.466, 0.707], [6.686, 2.99, 2.554], [8.972, 0.09, 3.259], [0.029, 3.019, 3.995], [7.781, 8.748, 1.535], [2.677, 5.13, 8.754], [9.163, 5.226, 4.528], [4.777, 7.46, 1.419], [7.209, 6.306, 3.061]], "O": [[9.79, 6.406, 6.972], [1.649, 7.568, 5.134], [4.516, 9.427, 5.598], [6.671, 9.796, 6.555], [4.397, 3.051, 4.597], [4.797, 0.803, 3.493], [4.247, 4.981, 6.488], [1.907, 6.721, 2.994], [8.945, 6.772, 0.751], [0.13, 8.794, 7.0], [2.982, 2.245, 9.722], [2.187, 1.779, 4.393], [6.602, 5.985, 8.714], [1.844, 10.225, 9.458], [4.799, 1.465, 6.757], [4.47, 9.405, 8.175], [2.37, 6.122, 0.725], [9.417, 0.745, 5.873], [9.549, 3.832, 9.553], [2.248, 0.596, 6.692], [7.777, 7.989, 8.22], [1.3, 7.136, 8.915], [9.063, 3.695, 6.969], [6.989, 2.052, 0.193], [5.978, 8.999, 3.587], [0.888, 9.975, 4.244], [4.539, 4.846, 3.013], [1.546, 5.262, 6.381], [6.05, 8.024, 9.75], [4.877, 4.511, 0.151], [7.796, 7.561, 5.428], [2.24, 3.515, 1.14], [0.484, 1.954, 8.186], [1.921, 8.832, 0.983], [9.589, 8.932, 10.154], [2.915, 7.917, 7.081], [2.7, 3.005, 7.094]], "Si": [[7.601, 5.98, 4.725], [2.842, 4.64, 7.195], [9.405, 2.756, 8.352], [6.242, 4.636, 9.54], [5.062, 10.18, 6.906]]}}, "structure_relaxed_by_dft": {"cubic_cell_side_angstrom": 10.216, "positions_angstrom": {"Al": [[10.007, 4.887, 6.114], [3.257, 4.092, 10.041], [9.049, 6.54, 2.592], [2.39, 0.36, 3.293], [3.018, 7.642, 1.937], [6.13, 8.365, 5.278], [6.115, 4.788, 2.268], [1.709, 5.034, 2.137], [9.05, 4.864, 0.523], [2.148, 1.506, 8.237], [7.122, 3.555, 6.57], [8.801, 7.813, 6.881], [1.206, 7.12, 6.992], [0.724, 10.193, 6.089], [5.86, 2.184, 3.965], [3.422, 7.962, 5.213], [7.795, 0.896, 6.607], [8.919, 1.711, 4.364], [0.929, 8.624, 9.572], [6.291, 7.774, 2.283], [3.376, 1.986, 5.777]], "B": [[7.069, 2.262, 9.034], [3.727, 4.018, 3.751], [4.801, 7.571, 0.037], [6.976, 2.996, 1.171], [5.231, 5.684, 5.831], [8.731, 8.149, 0.558], [1.076, 7.377, 3.877], [9.978, 9.34, 3.61], [3.702, 8.182, 8.157], [2.099, 10.099, 0.582], [8.217, 9.697, 2.281], [2.527, 6.377, 9.468], [4.683, 9.669, 3.507], [9.713, 4.306, 3.495], [1.471, 2.97, 3.991], [2.437, 2.177, 0.798], [6.774, 7.313, 8.838]], "N": [[8.081, 1.556, 8.272], [3.395, 8.981, 3.373], [4.973, 6.962, 5.293], [3.69, 7.397, 9.324], [10.025, 7.931, 3.405], [2.287, 4.085, 3.68], [6.559, 5.065, 5.695], [9.974, 4.916, 2.175], [7.254, 2.106, 5.258], [2.251, 0.951, 1.497], [6.458, 3.374, 8.356], [7.258, 4.44, 0.686], [6.643, 2.983, 2.538], [8.93, 0.126, 3.212], [0.012, 3.0, 3.954], [7.752, 8.713, 1.514], [2.661, 5.087, 8.736], [9.133, 5.216, 4.496], [4.752, 7.413, 1.433], [7.173, 6.274, 3.022]], "O": [[9.733, 6.388, 6.929], [1.619, 7.54, 5.125], [4.481, 9.391, 5.568], [6.644, 9.735, 6.515], [4.379, 3.063, 4.599], [4.729, 0.817, 3.503], [4.239, 4.964, 6.485], [1.875, 6.697, 2.984], [8.918, 6.751, 0.705], [0.145, 8.771, 7.011], [2.972, 2.254, 9.688], [2.175, 1.78, 4.397], [6.552, 5.962, 8.673], [1.86, 10.184, 9.405], [4.804, 1.476, 6.739], [4.464, 9.36, 8.143], [2.38, 6.064, 0.735], [9.377, 0.734, 5.834], [9.553, 3.776, 9.504], [2.282, 0.579, 6.663], [7.752, 7.956, 8.194], [1.287, 7.089, 8.873], [9.027, 3.658, 6.932], [6.947, 2.014, 0.2], [5.966, 8.991, 3.572], [0.877, 9.938, 4.236], [4.496, 4.825, 2.976], [1.537, 5.245, 6.371], [6.024, 7.998, 9.726], [4.881, 4.488, 0.199], [7.769, 7.543, 5.39], [2.244, 3.489, 1.186], [0.491, 1.882, 8.101], [1.901, 8.766, 0.962], [9.548, 8.936, 10.088], [2.91, 7.867, 7.05], [2.688, 2.984, 7.072]], "Si": [[7.571, 5.956, 4.689], [2.834, 4.614, 7.175], [9.379, 2.702, 8.304], [6.226, 4.605, 9.494], [5.04, 10.139, 6.874]]}}, "run_times": ["melt and quench on the learned potential PET-MAD-S 1.6 (with VASP's single points, to correct its pressure), 6 runs (98 to 100 atoms): 5,649 to 6,033 s each on 4 vCPUs (AMD EPYC).", "r²SCAN+rVV10 relaxation in VASP, 6 runs (98 to 100 atoms): 237 to 486 s each on 16 vCPUs (AMD EPYC, Intel Xeon).", "r²SCAN response to a field in VASP, 4 runs (98 to 100 atoms): 485 to 1,083 s each on 16 vCPUs (AMD EPYC, Intel Xeon).", "r²SCAN+rVV10 force constants in VASP, 4 runs (98 to 100 atoms): 467 to 598 s each on 16 vCPUs (AMD EPYC).", "r²SCAN+rVV10 elastic constants in VASP, 6 runs (98 to 100 atoms): 539 to 1,055 s each on 16 vCPUs (AMD EPYC, Intel Xeon).", "HSE06 levels in VASP, 4 runs (98 to 100 atoms): 101 to 133 s each on 16 vCPUs (AMD EPYC, Intel Xeon).", "r²SCAN optical spectrum in VASP, 4 runs (98 to 100 atoms): 388 to 506 s each on 16 vCPUs (AMD EPYC, Intel Xeon)."]}